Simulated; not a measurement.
{"formula": "AgAuGa2Se4", "space_group": "I-4", "property": "infrared spectrum", "method": {"name": "r²SCAN+rVV10, from the harmonic vibrations at Γ and the Born charges, with the response to a field in r²SCAN", "program": "dft", "known_error": "In our tests of r²SCAN on 200 measured infrared and Raman lines of 41 crystals, half of the frequencies were within 1.6% and nine in ten within 7%, soft ones worst, but no intensity was compared with a measurement."}, "notes": ["By symmetry, the optical modes are 3A, seen in Raman spectra alone; and 6B + 6E, seen in both Raman and infrared spectra.", "Only a few kinds of bond are examined in naming a mode's motion, so it may also stretch others.", "An imaginary frequency means that in r²SCAN+rVV10 the crystal would distort along that vibration.", "The lines are at their harmonic, transverse frequencies, and a negative one is imaginary. Stability away from Γ wasn't calculated. Intensities are areas, averaged over directions and for a mole of the formula as it's written. A relative one has the largest as 100, and is null where symmetry forbids the line. Brackets give the direction of the field that is absorbed. Only the main shares of the kinetic energy are given.", "The values leave out spin–orbit coupling.", "The remaining notes are on the crystal's structure and ground state.", "r²SCAN+rVV10 puts Cu's and Ag's filled d levels too high, so such a compound's gap is typically 0.6 to 1.1 eV too narrow, and can close."], "caution": "Some of these results are doubtful; see the notes after them.", "values": {"infrared_active_lines": 12, "strongest_line_cm-1": null}, "structure": {"cell": {"a": 5.934, "c": 11.039}, "sites": [["Ag", "2a", 0, 0, 0], ["Au", "2c", 0, 0.5, 0.25], ["Ga", "2b", 0, 0, 0.5], ["Ga", "2d", 0, 0.5, 0.75], ["Se", "8g", 0.2223, 0.2484, 0.6258]], "relaxed_in": "r²SCAN+rVV10", "starting_structure": "a calculated one from the Open Quantum Materials Database"}, "ground_state": {"method": "r²SCAN+rVV10", "program": "dft", "energy_above_hull_meV_per_atom": 54, "magnetic_order": "none"}, "notes_on_the_results": {"notes": ["In r²SCAN+rVV10 the least direct gap is only 0.25 eV, under our limit of 0.3 eV, below which the response to a field may not be converged. So the spectrum's numbers are only as calculated, and the instability is unsure too. None but the number of lines counts as a value.", "The Born charges, as means over directions and each element's atoms, are 1.24 for Ag, 1.69 for Au, 2.75 for Ga and −2.11 for Se. A line's dipole needn't follow from the mean Born charges, since their principal values run from −3.06 to −1.38 for Se.", "The highest longitudinal wave lies at 263 cm⁻¹."]}, "run_times": {"this_property": ["r²SCAN+rVV10 finite-difference Γ-point phonons with their ground state, 2 runs (8 atoms): 2.5 min (200 k-points) and 7.8 min (800 k-points) on 16 vCPUs (Intel Xeon).", "r²SCAN DFPT permittivity and Born charges with their ground state (8 atoms, 200 k-points, further k-points of its own for the field's response): 2.6 min on 16 vCPUs (Intel Xeon).", "Together these used 3.5 vCPU-hours."]}}